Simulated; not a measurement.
{"formula": "YbRhSn", "space_group": "P-62m", "property": "orbital make-up of the electronic states", "method": {"name": "r²SCAN, with Löwdin's projections of the states", "program": "our DFT code", "known_error": "In our tests on 61 crystals, our DFT code and VASP agreed within 0.05 eV on a centre and 1 point on a share nine times in ten, but another choice of orbitals often changes a share by 10 to 60% of itself, and typically moves a centre by 0.1 eV, or by 0.3 for an early metal's d and 0.7 for a metal's p."}, "notes": ["Our DFT code projects the states on free atoms' orbitals, made orthogonal by Löwdin's method, and our own script averages over energy, so counts and shares are approximate.", "A shell's centre is the mean energy of the middle 80% of its filled states, over all its element's atoms, and its marks are the means around their 10% and 90% points. Its count includes its share of the bonds, so a formally empty shell has one too.", "Energies are from the Fermi level, and states are counted down to −12 eV, or −17 for Yb 5d, Sn 5s and Sn 5p. A shell may have gaps between its marks, so its centre is a mean and needn't be a level. Weight in a distant band can pull a mark far out, and the centre too.", "Densities of states are of both spins, and are converged to about 5%, except beside narrow peaks and in dips. Those at the Fermi level are averaged over about 0.1 eV, so beside a steep edge they take in its tail.", "The rest of the states lies in shells that aren't named, such as most elements' outer s, or in no orbital, as between the atoms. Most metals' empty p shells aren't projected on, so their neighbours' counts and shares take in part of that weight.", "The d shell of Yb is wide enough to take in part of the neighbours' states, so its weight in the filled states and at the Fermi level can be too high.", "These states are calculated without spin–orbit coupling, which would split Sn 5p and Yb 4f.", "The remaining notes are on the crystal's structure and ground state.", "A real form can lie above another if it is made at high pressure or temperature. DFT can also misrank two forms, as r²SCAN puts rutile above anatase, and hcp Co above bcc.", "r²SCAN binds trivalent Yb too weakly, by about 0.6 eV for each Yb atom beyond its usual error, and divalent YbCl₂ by 0.4, in our tests against measurement. It also puts Yb's filled 4f levels too high, which narrows the gap of a compound of divalent Yb or closes it."], "caution": "The crystal's structure or ground state is in some doubt; see the notes after the results.", "structure": {"cell": {"a": 7.352, "c": 3.995}, "sites": [["Yb", "3f", 0.4077, 0, 0], ["Rh", "1a", 0, 0, 0], ["Rh", "2d", "1/3", "2/3", 0.5], ["Sn", "3g", 0.7407, 0, 0.5]], "relaxed_in": "r²SCAN", "starting_structure": "a measured one from the Crystallography Open Database"}, "values": {"filled_shells": {"Yb 5d": {"electrons_per_atom": 1.9, "centre_eV": -3.16, "lower_mark_eV": -8.0, "upper_mark_eV": -0.6}, "Yb 4f": {"electrons_per_atom": 13.7, "centre_eV": -0.33, "lower_mark_eV": -0.5, "upper_mark_eV": -0.2}, "Rh 4d": {"electrons_per_atom": 8.5, "centre_eV": -2.25, "lower_mark_eV": -3.6, "upper_mark_eV": -1.0}, "Sn 5s": {"electrons_per_atom": 1.2, "centre_eV": -7.79, "lower_mark_eV": -9.4, "upper_mark_eV": -3.6}, "Sn 5p": {"electrons_per_atom": 2.5, "centre_eV": -2.97, "lower_mark_eV": -5.1, "upper_mark_eV": -0.6}}, "states_at_the_fermi_level_per_eV_per_atom": 0.97, "mean_states_per_eV_per_atom_in_ranges_from_the_fermi_level": {"−1.5 to 0 eV": 3.61, "−0.3 to 0 eV": 6.16, "0 to 0.3 eV": 0.64, "0 to 1.5 eV": 0.51}, "shares_at_the_fermi_level_percent": {"Yb 4f": 53, "Rh 4d": 16, "Sn 5p": 16, "Yb 5d": 10, "Sn 5s": 1, "the rest": 3}, "states_at_the_fermi_level_per_eV_per_atom_of_its_element": {"Yb 5d": 0.3, "Yb 4f": 1.54, "Rh 4d": 0.48, "Sn 5s": 0.031, "Sn 5p": 0.48}}, "ground_state": {"method": "r²SCAN", "program": "our DFT code", "energy_above_hull_meV_per_atom": 15, "magnetic_order": "none"}, "notes_on_the_results": {"notes": ["Within 1.5 eV of the Fermi level the density of states, per eV and atom and averaged over about 0.1 eV, is highest (17.14) at −0.30 eV. It stays above half of that from −0.42 to −0.18 eV. Within 1.5 eV of the Fermi level it is lowest (0.29) at the upper end of that range.", "The remaining notes are on the crystal's structure and ground state.", "Its cell's c ends 9% longer than in the measured structure from which it began, which is beyond the usual error.", "The crystal lies 15 meV per atom above another structure of this formula, one built by analogy in space group Pnma.", "Spin–orbit coupling takes the ground state's density of states at the Fermi level from 0.97 to 2.16 per eV per atom. So large a change may come from a sharp peak, and is then unreliable."]}, "run_times": {"this_property": ["Our DFT code, r²SCAN single point with density of states (9 atoms, 324 k-points, 2,057-point k-mesh for the density of states): 38 s on 16 vCPUs (AMD EPYC)."]}}